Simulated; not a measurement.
{"formula": "K2LiPuCl6", "space_group": "P2_1/c", "property": "Bader charges", "method": {"name": "r²SCAN+U (U = 1 eV on Pu), with Bader's analysis of the density", "program": "our DFT code", "known_error": "In our tests on over 100 crystals, our DFT code's and VASP's mean charges of an element differed by 0.01 e in the median, and by about 0.3 e at most, in perchlorates, where our DFT code's match a calculation with all the electrons."}, "notes": ["A Bader charge is not an oxidation state: in a salt it's usually smaller, and in an alloy it also counts how the atoms share the space.", "Our own script averages the atoms' charges, and gives any maximum of the density on a bond between two like atoms of a non-metal or metalloid to those atoms.", "The values leave out spin–orbit coupling.", "The remaining notes are on the crystal's structure and ground state.", "With spin–orbit coupling a gap in r²SCAN+U is usually too narrow, so it needn't be nearer the real one than the gap without.", "r²SCAN+U can choose the wrong magnetic order, or give one to a crystal that really has none."], "caution": "The crystal's structure or ground state is in some doubt; see the notes after the results.", "structure": {"cell": {"a": 7.141, "b": 7.484, "c": 12.448, "beta": 124.51}, "sites": [["K", "4e", 0.228, 0.0679, 0.749], ["Li", "2a", 0, 0, 0], ["Pu", "2d", 0.5, 0, 0.5], ["Cl", "4e", 0.1447, 0.2044, 0.4513], ["Cl", "4e", 0.2538, 0.6979, 0.4552], ["Cl", "4e", 0.3308, 0.0229, 0.2408]], "relaxed_in": "r²SCAN+U (U = 1 eV on Pu)", "starting_structure": "a calculated one from the Alexandria database"}, "values": {"mean_charges_e": {"K": 0.88, "Li": 0.92, "Pu": 2.05, "Cl": -0.79}, "mean_basin_volumes_Å3": {"K": 21.7, "Li": 3.9, "Pu": 20.2, "Cl": 34.3}}, "ground_state": {"method": "r²SCAN+U", "program": "our DFT code", "energy_above_hull_meV_per_atom": 34, "magnetic_order": "ferromagnetic", "kind_of_order_is_decided_in_this_method": false}, "notes_on_the_results": {"notes": ["The remaining notes are on the crystal's structure and ground state.", "The ground state's moments on plutonium are the spins alone, without the orbital moments that spin–orbit coupling brings. The real moments on plutonium, and their order, may be quite different, or they may vanish.", "The magnetic order is undecided, since the lowest states are too close to rank with confidence. The spins lie 7.1 Å or more apart and hardly couple, so they would be paramagnetic at all but the lowest temperatures."]}, "run_times": {"this_property": ["Our DFT code, r²SCAN+U single point with Bader charges (20 atoms, 72 k-points, spin-polarised): 60 s on 16 vCPUs (Intel Xeon)."]}}